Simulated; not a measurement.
{"material": "amorphous Hf₀.₅In₀.₅O₁.₅N₀.₁₇ on GaN", "family": "amorphous insulators on GaN and silicon carbide", "design": {"channel": "GaN", "host": "Hf", "guest": "In", "share": 0.5, "nitrogen": 0.1}, "what": "band alignment of amorphous Hf₀.₅In₀.₅O₁.₅N₀.₁₇ on GaN(0001)", "method": "The line-up is the mean of 10 stacks in r²SCAN, and the insulator's edges are the median of 6 vibrating cells in dielectric-dependent PBE0. All were quenched with the learned potential PET-MAD. The channel's edges are HSE06's, with spin–orbit coupling. The code is our DFT code, but for the channel's lattice and spin–orbit shift and the permittivity, which are VASP's. The interfaces are abrupt, with no interlayer. A stack has a gap if r²SCAN gives it over 0.3 eV at its one k-point. The others are averaged in, and the barriers are unsound if they are the majority. The optical permittivity is from r²SCAN in VASP.", "check_against_measurements": {"summary": "Barriers for holes were compared with 18 photoemission values from three groups, mostly of simple oxides on GaN. A change of insulator within one group's values was 0.63 eV off, against 1.03 eV for predicting no change, but among the metal oxides alone it was hardly better than predicting no change. Barriers for electrons failed the same check (1.6 eV off, no better than no change), and oxynitrides, the interface's own dipole and the other properties are unchecked.", "properties": {"barrier for holes": {"bar": "missed, with an error in a change of 0.63 eV, where 0.5 was allowed and predicting no change gives 1.03", "least_change_taken_as_resolved": "0.65 eV"}}, "failed": {"barrier for electrons": "an error in a change of 1.63 eV, against a bar of 0.50 and 1.60 for predicting no change"}}, "known_limit": "Against 12 measured cases on GaN and SiC, ten of this method's conduction edges were within about 0.8 eV, as often high as low. MgO's was about 3 eV too low, and that of an oxide of Al and Ti 1.5 eV too high. So a change in the barrier for electrons between insulators was no better than predicting none.", "caveats": ["By our own rule, a cell is partly crystallised if its cations' strongest Bragg peak is over half a perfect crystal's. Glassy ones have 0.15 to 0.4 of it, and some lie between.", "The hybrid's gaps of these glasses can miss those of real films by about 2 eV either way. Silica's is 9.9 eV against a measured 8.9 (Afanas'ev and Stesmans, 2000), and MgO's barriers on GaN are 2.3 eV for holes and 0.1 for electrons, against a measured 1.2 and 2.8 (Supardan and colleagues, 2019)."], "against_photoemission": "This very pair wasn't compared. In the check's HfO₂ on GaN, the barrier for holes is 0.31 eV above the median of 2 series of measurements (whose values span 1.3 eV). Nitrogen moves the valence edge, and this design may miss by another amount.", "percent_of_stacks_with_a_gap": 90.0, "channel_gap_ev": 3.154, "values": {"electron_barrier_ev": -0.337, "hole_barrier_ev": 0.788, "insulator_gap_ev": 3.605, "density_g_cm3": 7.839, "optical_permittivity": 4.415}, "standard_errors_of_sampling": {"electron_barrier_ev": 0.068, "hole_barrier_ev": 0.075, "insulator_gap_ev": 0.069, "density_g_cm3": 0.101, "optical_permittivity": 0.048}, "partly_crystallised_but_counted_with_the_rest": {"stacks": "0 of 10", "cells_of_the_glass": "0 of 6"}, "definitions": "The barrier for holes is the channel's valence edge less the insulator's, and that for electrons is the insulator's conduction edge less the channel's. By our own rule, the glass's valence edge passes over one filled level for every 20 anions, which in oxides usually puts it 0.2 to 0.7 eV under the highest, and with nitrogen can put it further. Its conduction edge passes over up to as many empty levels that are spread over fewer than ten atoms.", "run_times": ["r²SCAN and HSE06 on the channel's crystal in our DFT code (4 atoms): 11 s on 16 vCPUs (Intel Xeon).", "melt, quench and vibrations of the glass with PET-MAD, 6 runs (112 atoms): 1,562 to 2,369 s each on 4 vCPUs (AMD EPYC, Intel Xeon).", "r²SCAN relaxation of the glass in our DFT code, 6 runs (112 atoms): 341 to 787 s each on 16 vCPUs (Intel Xeon).", "levels of the glass in our DFT code, once with HSE06 and twice with dielectric-dependent PBE0, 6 runs (112 atoms): 690 to 1,390 s each on 16 vCPUs (Intel Xeon).", "melt and quench of the insulator on the channel with PET-MAD, 10 runs (294 atoms): 1,203 to 3,436 s each on 16 vCPUs (AMD EPYC).", "r²SCAN relaxation of the stack in our DFT code, 10 runs (384 atoms): 500 to 1,212 s each on 16 vCPUs (Intel Xeon)."]}